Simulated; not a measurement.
{"formula": "KMnHP3O10", "space_group": "C2/c", "property": "surface energy and band edges", "of": {"face": "(1 1 -1)", "terminations": ["KO, with O (out of PO) at 1.08 Å, 0.5 H (out of 2 H) at 1.17 Å, P (out of PO) at 1.27 Å, O at 1.68 Å, O at 1.91 Å, O at 2.21 Å and P at 3.20 Å beneath it as cut", "KO, with O (out of PO) at 1.08 Å, 1.5 H (out of 2 H) at 1.17 Å, P (out of PO) at 1.28 Å, O at 1.69 Å, O at 1.91 Å, O at 2.21 Å and P at 3.20 Å beneath it as cut"]}, "method": {"name": "r²SCAN+U (U = 1.7 eV on Mn) on a slab", "program": "dft"}, "notes": ["The cut isn't flat, but goes round some atoms.", "The cut breaks 16.2 K–O (2.98 to 3.54 Å), 2.7 H–O (1.20 Å) and 2.7 Mn–O (1.94 Å) bonds per nm², for the two new faces together.", "The slab's two sides differ, so its energy and stress are their means, and any pair of numbers is in the order of the terminations.", "With a U, the d or f electrons at a face may have several states, and no other was sought.", "The slab is bare and stoichiometric. A learned potential (PET-OMat) chose its cut.", "The remaining notes are on the crystal's structure and ground state.", "In our tests on oxides, the gap in r²SCAN with a U missed measured ones by 0.5 eV on average, and was about as often too wide as too narrow.", "r²SCAN+U can choose the wrong magnetic order, or give one to a crystal that really has none."], "caution": "Some of these results are doubtful; see the notes after them.", "structure": {"cell": {"a": 12.197, "b": 8.177, "c": 9.253, "beta": 109.55}, "sites": [["K", "4e", 0, 0.0503, 0.25], ["Mn", "4c", 0.25, 0.25, 0], ["H", "4d", 0.25, 0.25, 0.5], ["P", "4e", 0, 0.6289, 0.25], ["P", "8f", 0.2078, 0.431, 0.294], ["O", "8f", 0.0654, 0.278, 0.8911], ["O", "8f", 0.0842, 0.4908, 0.6999], ["O", "8f", 0.18, 0.2859, 0.3788], ["O", "8f", 0.2161, 0.0599, 0.1], ["O", "8f", 0.2367, 0.1127, 0.8242]], "relaxed_in": "r²SCAN+U (U = 1.7 eV on Mn)", "starting_structure": "a calculated one from the Materials Project", "slab": {"atoms": 192, "thickness_A": 17.6, "surface_cell": {"a": 12.35, "b": 12.6, "gamma": 107.9}}}, "values": {"mean_surface_energy_J_per_m2": null, "ionisation_energy_eV": null, "electron_affinity_eV": null}, "ground_state": {"method": "r²SCAN+U", "program": "dft", "energy_above_hull_meV_per_atom": 0, "magnetic_order": "antiferromagnetic"}, "notes_on_the_results": {"notes": ["As cut, the slab has an electric field inside, from a polar cut or from charge that passes between its sides, and it wasn't relaxed. Another termination of this face needn't have one. Such a field tilts a slab's levels, and makes its energy depend on its thickness. Its electrons may also have filled other orbitals than the crystal's, which can itself give a field. So its figures are unreliable, and none is given as a value."], "on_the_method": {"known_error": "None applies, since it gives no value."}}, "run_times": {"this_property": ["The learned potential PET-OMat, first guess at the structure, which DFT may not use (64 atoms): 23 s on 4 vCPUs (AMD EPYC).", "The learned potential PET-OMat, screening and relaxations of candidate slabs, 8 runs: from 8 s (at most 96 atoms) to 38 min (at most 200 atoms, 12 faces) on 16 vCPUs, summing to 73 min.", "r²SCAN+U relaxation in a fixed cell, 10 runs (spin-polarised): from 2.1 min (64 atoms, 18 k-points, 10 steps) to 17 min (192 atoms, 6 k-points, cell with vacuum, 11 steps) on 16 vCPUs (AMD EPYC), summing to 69 min.", "r²SCAN+U single point, 15 runs (spin-polarised): from 22 s (64 atoms, 18 k-points) to 9.9 min (128 atoms, 21 k-points, cell with vacuum) on 16 vCPUs (AMD EPYC), summing to 46 min.", "r²SCAN+U single point (192 atoms, 25 k-points, spin-polarised, cell with vacuum): 22 min on 32 vCPUs (AMD EPYC).", "r²SCAN+U single point with band energies, 3 runs (spin-polarised): from 18 s (64 atoms, 12 k-points, bands at 1 k-point) to 14 min (192 atoms, 6 k-points, bands at 17 k-points, cell with vacuum) on 16 vCPUs (AMD EPYC), summing to 27 min.", "HSE06 single point with band energies (64 atoms, 12 k-points, bands at 1 k-point, spin-polarised): 46 s on 32 vCPUs (AMD EPYC).", "HSE06 single point, 2 runs (128 atoms, spin-polarised, cell with vacuum): 67 min (2 k-points) and 6.9 h (4 k-points) on 32 vCPUs (Intel Xeon).", "Together these used 325 vCPU-hours.", "These runs were for 4 cuts of its faces together."]}}